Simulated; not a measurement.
{"formula": "La3GdO", "space_group": "Pm-3m", "property": "electric field gradients and quadrupole couplings", "method": {"name": "r²SCAN+rVV10", "program": "dft", "known_error": "In our tests on 74 crystals, none a known magnet or with a U, 83 quadrupole couplings lay typically 10% from the measured ones, but small ones can be far off, and in four salts with nearly degenerate d orbitals Fe's Mössbauer splittings were mostly 1.6 to 3 times too large."}, "notes": ["The gradients are for atoms at rest. Vzz is the tensor's principal value of largest size. A coupling is the size of eQVzz/h, for the isotope's tabulated quadrupole moment Q (Stone, IAEA, INDC(NDS)-0833, 2021).", "Spin–orbit coupling is left out, which can move the gradients at and beside Gd. In our tests it moved some heavy elements' by next to nothing, and Bi's in Bi₂Se₃ by over half."], "caution": "Some of these results are doubtful; see the notes after them.", "structure": {"cell": {"a": 5.173}, "sites": [["La", "3c", 0, 0.5, 0.5], ["Gd", "1a", 0, 0, 0], ["O", "1b", 0.5, 0.5, 0.5]], "relaxed_in": "r²SCAN+rVV10", "starting_structure": "a calculated one from the Alexandria database"}, "values": {"sites": {"La": {"Vzz_1e21_V_per_m2": -18.8, "asymmetry": 0.07, "Vzz_axis": "along ⟨100⟩ (towards a neighbouring O)", "isotope": "139La", "quadrupole_coupling_size_MHz": 93.6, "highest_NQR_line_MHz": 20.0}, "Gd": {"Vzz_1e21_V_per_m2": null}, "O": {"Vzz_1e21_V_per_m2": -0.09, "asymmetry": 0.0, "isotope": "17O", "quadrupole_coupling_size_MHz": 0.054, "highest_NQR_line_MHz": 0.016}}}, "ground_state": {"method": "r²SCAN+rVV10", "program": "dft", "energy_above_hull_meV_per_atom": 0, "magnetic_order": "antiferromagnetic"}, "notes_on_the_results": {"notes": ["In 10²¹ V/m², Vzz comes out as +0.91 (asymmetry 0.00) at Gd. That isn't given as a value, since it changes much with the k-points.", "Among the atoms of La, Vzz lies along 3 different directions.", "At O, a coarser mesh of k-points may change the gradient by up to a quarter, or by 0.04 × 10²¹ V/m² where it is small.", "The gradients are those of the magnetic state, whose order, uneven filling of the orbitals or slight distortion can give a site a gradient or an asymmetry that the structure's symmetry forbids. Where it makes a site's atoms differ, the largest is given. Vzz runs from −18.8 to −17.5 at La. An NQR line leaves out the hyperfine field of that order, which would split it.", "The remaining notes are on the crystal's structure and ground state.", "In its magnetic order, a distortion strains the crystal by up to 0.3%, which is averaged out in the structure that is given.", "r²SCAN+rVV10 can choose the wrong magnetic order in a metal."]}, "run_times": {"this_property": ["r²SCAN+rVV10 single point with electric field gradients, 2 runs (10 atoms, spin-polarised): 35 s (648 k-points) and 44 s (1,408 k-points) on 16 vCPUs (AMD EPYC)."]}}